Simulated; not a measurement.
{"formula": "Ba4PbCl10", "space_group": "R-3m", "property": "effective masses", "method": {"name": "r²SCAN+rVV10 without spin–orbit coupling or phonons, as the bare bands' conductivity masses, averaged over each edge's carriers at 300 K", "program": "The DFT code and BoltzTraP2 26.3.1"}, "notes": ["A carrier's mass is the harmonic mean over directions.", "The distance to the next band is the least at one k-point, among the states within 0.1 eV of the edge.", "Spin–orbit coupling on its heavy atoms can change the masses markedly.", "Values are capped at 50 mₑ. A heavier mass is only rough, and the interpolation's noise can make it far too light.", "Coordinates of k are in the reciprocal axes of the conventional cell.", "The remaining notes are on the crystal's structure and ground state.", "Without spin–orbit coupling, the gap in r²SCAN+rVV10 of a halide of Tl or Pb is typically about 10% too narrow.", "With spin–orbit coupling a gap in r²SCAN+rVV10 is usually too narrow, so it needn't be nearer the real one than the gap without."], "caution": "Some of these results are doubtful; see the notes after them.", "values": {"electron_mass_mₑ": 2.3, "electron_masses_by_direction_mₑ": {"in the ab plane": 1.5, "along c": "over 50"}, "electron_density_of_states_mass_mₑ": 6.9, "effective_density_of_conduction_states_at_300_K_per_cm3": 4.6e+20, "conduction_bottom_at": "near k = (0.25, 0, 0.5)", "distance_to_the_next_conduction_band_eV": 0.08, "hole_mass_mₑ": 5.4, "hole_masses_by_direction_mₑ": {"in the ab plane": 3.6, "along c": "over 50"}, "hole_density_of_states_mass_mₑ": 8.9, "effective_density_of_valence_states_at_300_K_per_cm3": 6.6e+20, "valence_top_at": "zone-boundary point k = (0.5, 0, 0.5)", "distance_to_the_next_valence_band_eV": 0.14}, "structure": {"cell": {"a": 5.117, "c": 62.314}, "sites": [["Ba", "6c", 0, 0, 0.2007], ["Ba", "6c", 0, 0, 0.3978], ["Pb", "3a", 0, 0, 0], ["Cl", "6c", 0, 0, 0.0474], ["Cl", "6c", 0, 0, 0.1499], ["Cl", "6c", 0, 0, 0.2516], ["Cl", "6c", 0, 0, 0.3474], ["Cl", "6c", 0, 0, 0.4487]], "relaxed_in": "r²SCAN+rVV10", "starting_structure": "a calculated one, made by putting other elements into a structure from the Materials Project or the Crystallography Open Database and relaxing it with the learned potential PET-OMat"}, "ground_state": {"method": "r²SCAN+rVV10", "program": "dft", "energy_above_hull_meV_per_atom": 22, "magnetic_order": "none"}, "notes_on_the_results": {"notes": ["Electrons, whose edge lies at a point near k = (0.25, 0, 0.5): 1.53 mₑ in the ab plane and 24000 along c, with a harmonic mean of 2.29. Their density-of-states mass, with all bands and valleys, is 6.90 mₑ. At the edge's own wavevector, the next band lies 0.48 eV higher. Among the states within 0.1 eV of the edge, that vertical distance falls to about 0.08 eV.", "Holes, whose edge lies at the zone-boundary point k = (0.5, 0, 0.5): 3.57 mₑ in the ab plane and 17000 along c, with a harmonic mean of 5.36. Their density-of-states mass, with all bands and valleys, is 8.86 mₑ. At the edge's own wavevector, the next band lies 0.21 eV lower. Among the states within 0.1 eV of the edge, that vertical distance falls to about 0.14 eV."], "on_the_method": {"known_error": "We have no test on bands as narrow as its holes', whose masses depend strongly on the functional, and whose real carriers often hop as small polarons."}}, "run_times": {"this_property": ["r²SCAN+rVV10 single point with band energies, 5 runs (15 atoms, 25 k-points): from 5 s (bands at 20 k-points) to 65 s (bands at 320 k-points) on 16 vCPUs (Intel Xeon), summing to 2.5 min.", "r²SCAN+rVV10 single point with band energies (15 atoms, 25 k-points, bands at 1 k-point): 12 s on 4 vCPUs (Intel Xeon).", "BoltzTraP2, band interpolation and Boltzmann transport (15 atoms, 8 bands, 365 irreducible k-points): 3 s on 4 vCPUs (AMD EPYC).", "Together these used 41 vCPU-minutes."]}}